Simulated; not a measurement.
{"formula": "LaAsSe3", "space_group": "Pnma", "property": "relaxed structure and formation energy", "method": {"name": "r²SCAN", "program": "dft", "known_error": "On compounds other than oxides and halides in our tests, it missed measured formation enthalpies by 0.06 eV per atom and volumes by 1.6% on average. Its competing phases and elements may have used any of our builds. Put on one zero, their energies agreed within 0.13 meV per atom in nine of ten, but about one magnetic run in fifty ended in another state."}, "notes": ["A learned potential took the relaxation's first steps, and DFT finished it. No distortion of lower symmetry was looked for, except any that an order of spins or orbitals brings, so the crystal may be unstable against one.", "The hull is built from a list of measured and predicted phases of these elements, in the same method. Most of those were relaxed by a learned potential and then loosely by DFT, which in a few left the potential's cell as it was.", "A label such as Se1 counts that element's sites, in the structure's order.", "Our list of phases has no other structure of this formula, so none was compared."], "caution": "Some of these results are doubtful; see the notes after them.", "values": {"formation_energy_eV_per_atom": -1.182, "energy_above_hull_meV_per_atom": 78, "cohesive_energy_eV_per_atom": 4.06, "band_gap_eV": 0.48, "gap_is_direct": false, "least_direct_gap_eV": 0.77, "density_g_per_cm3": 6.09, "volume_Å3_per_atom": 24.57, "magnetic_order": "none", "dimensions_of_bonding": 3, "is_polar": false, "nearest_neighbours_Å": {"As–Se": 2.49, "La–Se": 3.1}, "neighbours": {"La": "9 Se at 3.10 to 3.26 Å", "As": "6 Se at 2.49 to 2.92 Å [AsSe₆ octahedron, uneven bonds, angles 81 to 102°]", "Se1": "1 As at 2.49 Å and 4 La (2 at 3.23 and 2 at 3.24 Å)", "Se2": "2 As at 2.80 Å (96° apart) and 3 La (2 at 3.12 and 1 at 3.17 Å)", "Se3": "3 As (2 at 2.68 and 1 at 2.92 Å) and 2 La at 3.10 and 3.26 Å"}, "lowest_mixture_of_other_formulas": [{"formula": "La10Se19", "space_group": "P4_2/n", "share_of_atoms": 0.58, "formation_energy_eV_per_atom": -2.083, "structure_is_from": "the Materials Project"}, {"formula": "As4Se4", "space_group": "P2_1/c", "share_of_atoms": 0.32, "formation_energy_eV_per_atom": -0.12, "structure_is_from": "the Materials Project"}, {"formula": "As2Se3", "space_group": "P2_1/c", "share_of_atoms": 0.1, "formation_energy_eV_per_atom": -0.141, "structure_is_from": "the Materials Project"}], "energy_above_that_mixture_meV_per_atom": 78}, "structure": {"cell": {"a": 8.35, "b": 4.171, "c": 14.106}, "sites": [["La", "4c", 0.0956, 0.25, 0.165], ["As", "4c", 0.3455, 0.25, 0.9348], ["Se", "4c", 0.1869, 0.25, 0.7853], ["Se", "4c", 0.3453, 0.25, 0.5043], ["Se", "4c", 0.48, 0.25, 0.1258]], "relaxed_in": "r²SCAN", "before_relaxation": {"source": "a calculated one from the Alexandria database", "space_group": "Pnma", "cell": {"a": 8.343, "b": 4.175, "c": 14.136}, "sites": [["La", "4c", 0.0972, 0.25, 0.1683], ["As", "4c", 0.3417, 0.25, 0.9387], ["Se", "4c", 0.1838, 0.25, 0.7841], ["Se", "4c", 0.3505, 0.25, 0.5041], ["Se", "4c", 0.4786, 0.25, 0.1229]]}}, "notes_on_the_results": {"notes": ["With a gap as narrow as this crystal's, r²SCAN can put the wrong valley lowest, as it does in Ge.", "Through its 9 Se, La shares faces with 4 La and 1 As, edges with 2 La and 4 As, and corners with 4 La and 5 As. Through its 6 Se, As shares a face with 1 La, edges with 4 La and 4 As, and corners with 5 La.", "The formation energy is relative to double hcp La, black As (not its usual form) and trigonal Se.", "No moments survive from a start with parallel spins.", "The band gap is indirect, from a point near k = (0, 0.29, 0) to a point near k = (0.23, 0, 0). The least direct gap lies at a point near k = (0.3, 0, 0). Here k is in the reciprocal axes of the conventional cell.", "In r²SCAN, a gap as narrow as this crystal's is often half the real one, or less."]}, "run_times": {"relaxation_and_ground_state": ["The learned potential PET-MAD, first guess at the structure, which DFT may not use (20 atoms): 15 s on 4 vCPUs (AMD EPYC).", "r²SCAN single point, 2 runs (20 atoms): 29 s (84 k-points) and 32 s (30 k-points, spin-polarised) on 4 vCPUs (AMD EPYC).", "r²SCAN single point (20 atoms, 96 k-points): 12 s on 16 vCPUs (AMD EPYC).", "r²SCAN relaxation (20 atoms, 36 k-points, 6 steps): 17 s on 16 vCPUs (AMD EPYC).", "r²SCAN single point with band energies, 2 runs (20 atoms, 48 k-points): 15 s (bands at 26 k-points) and 23 s (bands at 86 k-points) on 16 vCPUs (AMD EPYC).", "r²SCAN single point with band energies (20 atoms, 48 k-points, bands at 7 k-points): 23 s on 4 vCPUs (AMD EPYC).", "Together these used 24 vCPU-minutes."]}}